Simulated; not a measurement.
{"formula": "CrRu4Al3", "space_group": "P4/mmm", "property": "magnetic moments under pressure", "method": {"name": "r²SCAN, from cells of slightly less and more volume with the shape and atoms relaxed, at 0 K", "program": "dft", "known_error": "In our tests of r²SCAN on three strongly magnetic metals, the net moment's fall with pressure was within 12% of the measured one in two of them, but three times too small in YFe₂, and in 29 crystals whose d ln m/d ln V was 1 or more, another meta-GGA found no magnetic order in half, and typically differed by a factor of two in the rest."}, "notes": ["The remaining notes are on the crystal's structure and ground state.", "r²SCAN puts the magnetic metals Cr, Fe and Co too low in energy beside many of their compounds, so one that has been made can seem unstable, most of all where that element is among its competing phases.", "r²SCAN can give a metal moments that are too large, or that the real one lacks, and can choose the wrong order."], "caution": "The crystal's structure or ground state is in some doubt; see the notes after the results.", "structure": {"cell": {"a": 2.965, "c": 12.006}, "sites": [["Cr", "1a", 0, 0, 0], ["Ru", "2h", 0.5, 0.5, 0.1232], ["Ru", "2h", 0.5, 0.5, 0.3742], ["Al", "1b", 0, 0, 0.5], ["Al", "2g", 0, 0, 0.2528]], "relaxed_in": "r²SCAN", "starting_structure": "a calculated one from the Alexandria database"}, "values": {"log_moment_slope_with_log_volume": 3.37, "hydrostatic_bulk_modulus_GPa": 223}, "ground_state": {"method": "r²SCAN", "program": "dft", "energy_above_hull_meV_per_atom": 14, "magnetic_order": "antiferromagnetic", "kind_of_order_is_decided_in_this_method": false}, "notes_on_the_results": {"notes": ["With 2% less and more volume (steps of 0.02 in ln V), and the shape and atoms relaxed, in the same magnetic order, the pressure changes by +4.68 and −4.26 GPa, which is a bulk modulus of 223 GPa. Each 1% of volume changes a by 0.33% and c by 0.34%.", "The integral of the spin density's size, which is 0.36 μB per atom, changes by −6.55% when squeezed and by +6.93% when stretched, so d ln m/d ln V is 3.37.", "The remaining notes are on the crystal's structure and ground state.", "The magnetic order is undecided, since the lowest states are too close to rank with confidence."]}, "run_times": {"this_property": ["r²SCAN relaxation in a fixed cell, 5 runs (16 atoms, 400 k-points, spin-polarised): from 23 s (1 step) to 88 s (3 steps) on 16 vCPUs (Intel Xeon), summing to 5.0 min."]}}